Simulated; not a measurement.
{"series": "A molecule breaks one of a surface atom's bonds (the etchant: HF; the proton's relay: none; the surface: Si(110), with one H on each top Si atom; the site: 1; the bond: to *Si (a back bond); the atom's bonds to the solid: 3)", "what_changes": "the atom's end groups", "about": "These values are gathered from the members' own records, and the series may have further members that aren't given here. A pair of members is compared in the methods that have both. The methods disagree on it if two put it in opposite orders, each by more than any stated margin, and it's otherwise too close to tell if one is within that margin. Signs are counted likewise. A percentage is null where the mean size is within the margin. Agreement between methods doesn't show that they're right.", "quantities": [{"quantity": "the barrier from the lowest earlier minimum on the surface to the saddle, in eV", "methods_and_checks": ["Plane-wave PAW DFT on slabs in VASP 6.6.1, with no zero-point terms. A learned potential proposed the structures, r²SCAN+rVV10 converged them, and any other method is a single point on those. Where 17 saddles from the same search were set against experiments, mostly for small molecules on silicon and metals, r²SCAN+rVV10's energy from the gas was off by 0.38 eV on average (70% of their mean size), and too low in 16. Against seven measured activation energies of eliminations from silanes, halodisilanes and germanes in the gas, r²SCAN+rVV10 with zero-point terms was off by 0.18 eV on average (8%), and missed our mark on the changes between like reactions (0.28 eV off, or about 100% of their mean size). On those molecules ωB97M-V (7%) and CCSD(T) (5%) met our marks. The highest step of one atom's removal didn't predict the measured activation energies of eight whole etches of Si and SiO₂, and missed our mark. Three of those, all by halogens or their atoms, had a stage for which no path to a stable product was found, and the other five were off by 0.8 eV on average (about 80%). These checks, and any counts of repeated searches, are from calculations in our DFT code, another code. The quickest 26 of 28 steps that were searched afresh in both codes had the same sort of outcome, though in one a search found only a part of the path. Their r²SCAN+rVV10 barriers and other energies differed by a mean 0.018 eV (under 2%), and by at most 0.05 eV but for two reaction energies (0.13 and 0.28 eV), whose searches probably found different products. The other 2 weren't compared. RPBE has no dispersion term, so can put a state that dispersion binds, as it does a large adsorbed molecule, far too high. The methods' agreement is therefore also counted without it. A value “on a cluster” is a hybrid's on the slab, corrected to the named method on a cluster that is cut from it, and so isn't independent of that hybrid's."], "members": [{"member": "(OH)", "r²SCAN+rVV10": 1.98, "CCSD(T) on a cluster": 2.26, "HSE06-D3(BJ)": 2.1, "rev-vdW-DF2": 1.91, "RPBE": 2.03, "ωB97M-V on a cluster": 2.11}, {"member": "F", "r²SCAN+rVV10": 1.75, "CCSD(T) on a cluster": 2.05, "HSE06-D3(BJ)": 1.87, "rev-vdW-DF2": 1.69, "RPBE": 1.87, "ωB97M-V on a cluster": 1.89}, {"member": "H", "r²SCAN+rVV10": 1.82, "CCSD(T) on a cluster": 2.16, "HSE06-D3(BJ)": 1.97, "rev-vdW-DF2": 1.75, "RPBE": 1.98, "ωB97M-V on a cluster": 2.0}], "agreement": {"margin": 0.03, "all methods but CCSD(T) on a cluster and RPBE and ωB97M-V on a cluster": {"on_each_member's_sign": {"agree": 3, "disagree": 0}, "on_each_pair's_order": {"agree": 3, "disagree": 0}}, "all methods": {"on_each_member's_sign": {"agree": 3, "disagree": 0}, "on_each_pair's_order": {"agree": 3, "disagree": 0}}, "HSE06-D3(BJ) against r²SCAN+rVV10": {"on_each_member's_sign": {"agree": 3, "disagree": 0}, "on_each_pair's_order": {"agree": 3, "disagree": 0}, "mean_difference": 0.13, "mean_absolute_difference_as_percent_of_the_mean_size": 7.0, "mean_absolute_difference_in_changes_between_members_as_percent_of_their_mean_size": 13.0}, "rev-vdW-DF2 against r²SCAN+rVV10": {"on_each_member's_sign": {"agree": 3, "disagree": 0}, "on_each_pair's_order": {"agree": 3, "disagree": 0}, "mean_difference": -0.0667, "mean_absolute_difference_as_percent_of_the_mean_size": 3.6, "mean_absolute_difference_in_changes_between_members_as_percent_of_their_mean_size": 4.3}, "CCSD(T) on a cluster against r²SCAN+rVV10": {"on_each_member's_sign": {"agree": 3, "disagree": 0}, "on_each_pair's_order": {"agree": 3, "disagree": 0}, "mean_difference": 0.307, "mean_absolute_difference_as_percent_of_the_mean_size": 16.6, "mean_absolute_difference_in_changes_between_members_as_percent_of_their_mean_size": 26.1}, "RPBE against r²SCAN+rVV10": {"on_each_member's_sign": {"agree": 3, "disagree": 0}, "on_each_pair's_order": {"agree": 3, "disagree": 0}, "mean_difference": 0.11, "mean_absolute_difference_as_percent_of_the_mean_size": 5.9, "mean_absolute_difference_in_changes_between_members_as_percent_of_their_mean_size": 47.8}, "ωB97M-V on a cluster against r²SCAN+rVV10": {"on_each_member's_sign": {"agree": 3, "disagree": 0}, "on_each_pair's_order": {"agree": 3, "disagree": 0}, "mean_difference": 0.15, "mean_absolute_difference_as_percent_of_the_mean_size": 8.1, "mean_absolute_difference_in_changes_between_members_as_percent_of_their_mean_size": 21.7}}}, {"quantity": "the largest rise on the whole way from the reactants to the products, any desorption included, in eV", "methods_and_checks": ["Plane-wave PAW DFT on slabs in VASP 6.6.1, with no zero-point terms. A learned potential proposed the structures, r²SCAN+rVV10 converged them, and any other method is a single point on those. Where 17 saddles from the same search were set against experiments, mostly for small molecules on silicon and metals, r²SCAN+rVV10's energy from the gas was off by 0.38 eV on average (70% of their mean size), and too low in 16. Against seven measured activation energies of eliminations from silanes, halodisilanes and germanes in the gas, r²SCAN+rVV10 with zero-point terms was off by 0.18 eV on average (8%), and missed our mark on the changes between like reactions (0.28 eV off, or about 100% of their mean size). On those molecules ωB97M-V (7%) and CCSD(T) (5%) met our marks. The highest step of one atom's removal didn't predict the measured activation energies of eight whole etches of Si and SiO₂, and missed our mark. Three of those, all by halogens or their atoms, had a stage for which no path to a stable product was found, and the other five were off by 0.8 eV on average (about 80%). These checks, and any counts of repeated searches, are from calculations in our DFT code, another code. The quickest 26 of 28 steps that were searched afresh in both codes had the same sort of outcome, though in one a search found only a part of the path. Their r²SCAN+rVV10 barriers and other energies differed by a mean 0.018 eV (under 2%), and by at most 0.05 eV but for two reaction energies (0.13 and 0.28 eV), whose searches probably found different products. The other 2 weren't compared. RPBE has no dispersion term, so can put a state that dispersion binds, as it does a large adsorbed molecule, far too high. The methods' agreement is therefore also counted without it. A value “on a cluster” is a hybrid's on the slab, corrected to the named method on a cluster that is cut from it, and so isn't independent of that hybrid's."], "members": [{"member": "(OH)", "r²SCAN+rVV10": 1.98, "CCSD(T) on a cluster": 2.26, "HSE06-D3(BJ)": 2.1, "rev-vdW-DF2": 1.91, "RPBE": 2.03, "ωB97M-V on a cluster": 2.11}, {"member": "F", "r²SCAN+rVV10": 1.75, "CCSD(T) on a cluster": 2.05, "HSE06-D3(BJ)": 1.87, "rev-vdW-DF2": 1.69, "RPBE": 1.87, "ωB97M-V on a cluster": 1.89}, {"member": "H", "r²SCAN+rVV10": 1.82, "CCSD(T) on a cluster": 2.16, "HSE06-D3(BJ)": 1.97, "rev-vdW-DF2": 1.75, "RPBE": 1.98, "ωB97M-V on a cluster": 2.0}], "agreement": {"margin": 0.03, "all methods but CCSD(T) on a cluster and RPBE and ωB97M-V on a cluster": {"on_each_member's_sign": {"agree": 3, "disagree": 0}, "on_each_pair's_order": {"agree": 3, "disagree": 0}}, "all methods": {"on_each_member's_sign": {"agree": 3, "disagree": 0}, "on_each_pair's_order": {"agree": 3, "disagree": 0}}, "HSE06-D3(BJ) against r²SCAN+rVV10": {"on_each_member's_sign": {"agree": 3, "disagree": 0}, "on_each_pair's_order": {"agree": 3, "disagree": 0}, "mean_difference": 0.13, "mean_absolute_difference_as_percent_of_the_mean_size": 7.0, "mean_absolute_difference_in_changes_between_members_as_percent_of_their_mean_size": 13.0}, "rev-vdW-DF2 against r²SCAN+rVV10": {"on_each_member's_sign": {"agree": 3, "disagree": 0}, "on_each_pair's_order": {"agree": 3, "disagree": 0}, "mean_difference": -0.0667, "mean_absolute_difference_as_percent_of_the_mean_size": 3.6, "mean_absolute_difference_in_changes_between_members_as_percent_of_their_mean_size": 4.3}, "CCSD(T) on a cluster against r²SCAN+rVV10": {"on_each_member's_sign": {"agree": 3, "disagree": 0}, "on_each_pair's_order": {"agree": 3, "disagree": 0}, "mean_difference": 0.307, "mean_absolute_difference_as_percent_of_the_mean_size": 16.6, "mean_absolute_difference_in_changes_between_members_as_percent_of_their_mean_size": 26.1}, "RPBE against r²SCAN+rVV10": {"on_each_member's_sign": {"agree": 3, "disagree": 0}, "on_each_pair's_order": {"agree": 3, "disagree": 0}, "mean_difference": 0.11, "mean_absolute_difference_as_percent_of_the_mean_size": 5.9, "mean_absolute_difference_in_changes_between_members_as_percent_of_their_mean_size": 47.8}, "ωB97M-V on a cluster against r²SCAN+rVV10": {"on_each_member's_sign": {"agree": 3, "disagree": 0}, "on_each_pair's_order": {"agree": 3, "disagree": 0}, "mean_difference": 0.15, "mean_absolute_difference_as_percent_of_the_mean_size": 8.1, "mean_absolute_difference_in_changes_between_members_as_percent_of_their_mean_size": 21.7}}}, {"quantity": "the saddle's energy from the gas, in eV", "methods_and_checks": ["Plane-wave PAW DFT on slabs in VASP 6.6.1, with no zero-point terms. A learned potential proposed the structures, r²SCAN+rVV10 converged them, and any other method is a single point on those. Where 17 saddles from the same search were set against experiments, mostly for small molecules on silicon and metals, r²SCAN+rVV10's energy from the gas was off by 0.38 eV on average (70% of their mean size), and too low in 16. Against seven measured activation energies of eliminations from silanes, halodisilanes and germanes in the gas, r²SCAN+rVV10 with zero-point terms was off by 0.18 eV on average (8%), and missed our mark on the changes between like reactions (0.28 eV off, or about 100% of their mean size). On those molecules ωB97M-V (7%) and CCSD(T) (5%) met our marks. The highest step of one atom's removal didn't predict the measured activation energies of eight whole etches of Si and SiO₂, and missed our mark. Three of those, all by halogens or their atoms, had a stage for which no path to a stable product was found, and the other five were off by 0.8 eV on average (about 80%). These checks, and any counts of repeated searches, are from calculations in our DFT code, another code. The quickest 26 of 28 steps that were searched afresh in both codes had the same sort of outcome, though in one a search found only a part of the path. Their r²SCAN+rVV10 barriers and other energies differed by a mean 0.018 eV (under 2%), and by at most 0.05 eV but for two reaction energies (0.13 and 0.28 eV), whose searches probably found different products. The other 2 weren't compared. RPBE has no dispersion term, so can put a state that dispersion binds, as it does a large adsorbed molecule, far too high. The methods' agreement is therefore also counted without it. A value “on a cluster” is a hybrid's on the slab, corrected to the named method on a cluster that is cut from it, and so isn't independent of that hybrid's."], "members": [{"member": "(OH)", "r²SCAN+rVV10": 1.53, "CCSD(T) on a cluster": 1.87, "HSE06-D3(BJ)": 1.67, "rev-vdW-DF2": 1.47, "RPBE": 1.8, "ωB97M-V on a cluster": 1.7}, {"member": "F", "r²SCAN+rVV10": 1.45, "CCSD(T) on a cluster": 1.79, "HSE06-D3(BJ)": 1.6, "rev-vdW-DF2": 1.42, "RPBE": 1.79, "ωB97M-V on a cluster": 1.63}, {"member": "H", "r²SCAN+rVV10": 1.69, "CCSD(T) on a cluster": 2.06, "HSE06-D3(BJ)": 1.84, "rev-vdW-DF2": 1.62, "RPBE": 1.98, "ωB97M-V on a cluster": 1.9}], "agreement": {"margin": 0.03, "all methods but CCSD(T) on a cluster and RPBE and ωB97M-V on a cluster": {"on_each_member's_sign": {"agree": 3, "disagree": 0}, "on_each_pair's_order": {"agree": 3, "disagree": 0}}, "all methods": {"on_each_member's_sign": {"agree": 3, "disagree": 0}, "on_each_pair's_order": {"agree": 2, "disagree": 0, "too_close_to_tell": 1}}, "HSE06-D3(BJ) against r²SCAN+rVV10": {"on_each_member's_sign": {"agree": 3, "disagree": 0}, "on_each_pair's_order": {"agree": 3, "disagree": 0}, "mean_difference": 0.147, "mean_absolute_difference_as_percent_of_the_mean_size": 9.4, "mean_absolute_difference_in_changes_between_members_as_percent_of_their_mean_size": 4.2}, "rev-vdW-DF2 against r²SCAN+rVV10": {"on_each_member's_sign": {"agree": 3, "disagree": 0}, "on_each_pair's_order": {"agree": 3, "disagree": 0}, "mean_difference": -0.0533, "mean_absolute_difference_as_percent_of_the_mean_size": 3.4, "mean_absolute_difference_in_changes_between_members_as_percent_of_their_mean_size": 16.7}, "CCSD(T) on a cluster against r²SCAN+rVV10": {"on_each_member's_sign": {"agree": 3, "disagree": 0}, "on_each_pair's_order": {"agree": 3, "disagree": 0}, "mean_difference": 0.35, "mean_absolute_difference_as_percent_of_the_mean_size": 22.5, "mean_absolute_difference_in_changes_between_members_as_percent_of_their_mean_size": 12.5}, "RPBE against r²SCAN+rVV10": {"on_each_member's_sign": {"agree": 3, "disagree": 0}, "on_each_pair's_order": {"agree": 2, "disagree": 0, "too_close_to_tell": 1}, "mean_difference": 0.3, "mean_absolute_difference_as_percent_of_the_mean_size": 19.3, "mean_absolute_difference_in_changes_between_members_as_percent_of_their_mean_size": 29.2}, "ωB97M-V on a cluster against r²SCAN+rVV10": {"on_each_member's_sign": {"agree": 3, "disagree": 0}, "on_each_pair's_order": {"agree": 3, "disagree": 0}, "mean_difference": 0.187, "mean_absolute_difference_as_percent_of_the_mean_size": 12.0, "mean_absolute_difference_in_changes_between_members_as_percent_of_their_mean_size": 16.7}}}, {"quantity": "the adsorption energy, in eV", "methods_and_checks": ["Plane-wave PAW DFT on slabs in VASP 6.6.1, with no zero-point terms. A learned potential proposed the structures, r²SCAN+rVV10 converged them, and any other method is a single point on those. Where 17 saddles from the same search were set against experiments, mostly for small molecules on silicon and metals, r²SCAN+rVV10's energy from the gas was off by 0.38 eV on average (70% of their mean size), and too low in 16. Against seven measured activation energies of eliminations from silanes, halodisilanes and germanes in the gas, r²SCAN+rVV10 with zero-point terms was off by 0.18 eV on average (8%), and missed our mark on the changes between like reactions (0.28 eV off, or about 100% of their mean size). On those molecules ωB97M-V (7%) and CCSD(T) (5%) met our marks. The highest step of one atom's removal didn't predict the measured activation energies of eight whole etches of Si and SiO₂, and missed our mark. Three of those, all by halogens or their atoms, had a stage for which no path to a stable product was found, and the other five were off by 0.8 eV on average (about 80%). These checks, and any counts of repeated searches, are from calculations in our DFT code, another code. The quickest 26 of 28 steps that were searched afresh in both codes had the same sort of outcome, though in one a search found only a part of the path. Their r²SCAN+rVV10 barriers and other energies differed by a mean 0.018 eV (under 2%), and by at most 0.05 eV but for two reaction energies (0.13 and 0.28 eV), whose searches probably found different products. The other 2 weren't compared. RPBE has no dispersion term, so can put a state that dispersion binds, as it does a large adsorbed molecule, far too high. The methods' agreement is therefore also counted without it. A value “on a cluster” is a hybrid's on the slab, corrected to the named method on a cluster that is cut from it, and so isn't independent of that hybrid's."], "members": [{"member": "(OH)", "r²SCAN+rVV10": -0.45, "CCSD(T) on a cluster": -0.39, "HSE06-D3(BJ)": -0.43, "rev-vdW-DF2": -0.43, "RPBE": -0.23, "ωB97M-V on a cluster": -0.41}, {"member": "F", "r²SCAN+rVV10": -0.3, "CCSD(T) on a cluster": -0.25, "HSE06-D3(BJ)": -0.27, "rev-vdW-DF2": -0.27, "RPBE": -0.09, "ωB97M-V on a cluster": -0.26}, {"member": "H", "r²SCAN+rVV10": -0.14, "CCSD(T) on a cluster": -0.1, "HSE06-D3(BJ)": -0.12, "rev-vdW-DF2": -0.13, "RPBE": 0.0, "ωB97M-V on a cluster": -0.1}], "agreement": {"margin": 0.03, "all methods but CCSD(T) on a cluster and RPBE and ωB97M-V on a cluster": {"on_each_member's_sign": {"agree": 3, "disagree": 0}, "on_each_pair's_order": {"agree": 3, "disagree": 0}}, "all methods": {"on_each_member's_sign": {"agree": 2, "disagree": 0, "too_close_to_tell": 1}, "on_each_pair's_order": {"agree": 3, "disagree": 0}}, "HSE06-D3(BJ) against r²SCAN+rVV10": {"on_each_member's_sign": {"agree": 3, "disagree": 0}, "on_each_pair's_order": {"agree": 3, "disagree": 0}, "mean_difference": 0.0233, "mean_absolute_difference_as_percent_of_the_mean_size": 7.9, "mean_absolute_difference_in_changes_between_members_as_percent_of_their_mean_size": 3.2}, "rev-vdW-DF2 against r²SCAN+rVV10": {"on_each_member's_sign": {"agree": 3, "disagree": 0}, "on_each_pair's_order": {"agree": 3, "disagree": 0}, "mean_difference": 0.02, "mean_absolute_difference_as_percent_of_the_mean_size": 6.7, "mean_absolute_difference_in_changes_between_members_as_percent_of_their_mean_size": 6.5}, "CCSD(T) on a cluster against r²SCAN+rVV10": {"on_each_member's_sign": {"agree": 3, "disagree": 0}, "on_each_pair's_order": {"agree": 3, "disagree": 0}, "mean_difference": 0.05, "mean_absolute_difference_as_percent_of_the_mean_size": 16.9, "mean_absolute_difference_in_changes_between_members_as_percent_of_their_mean_size": 6.5}, "RPBE against r²SCAN+rVV10": {"on_each_member's_sign": {"agree": 2, "disagree": 0, "too_close_to_tell": 1}, "on_each_pair's_order": {"agree": 3, "disagree": 0}, "mean_difference": 0.19, "mean_absolute_difference_as_percent_of_the_mean_size": 64.0, "mean_absolute_difference_in_changes_between_members_as_percent_of_their_mean_size": 25.8}, "ωB97M-V on a cluster against r²SCAN+rVV10": {"on_each_member's_sign": {"agree": 3, "disagree": 0}, "on_each_pair's_order": {"agree": 3, "disagree": 0}, "mean_difference": 0.04, "mean_absolute_difference_as_percent_of_the_mean_size": 13.5, "mean_absolute_difference_in_changes_between_members_as_percent_of_their_mean_size": 0.0}}}, {"quantity": "the reaction energy, in eV", "methods_and_checks": ["Plane-wave PAW DFT on slabs in VASP 6.6.1, with no zero-point terms. A learned potential proposed the structures, r²SCAN+rVV10 converged them, and any other method is a single point on those. Where 17 saddles from the same search were set against experiments, mostly for small molecules on silicon and metals, r²SCAN+rVV10's energy from the gas was off by 0.38 eV on average (70% of their mean size), and too low in 16. Against seven measured activation energies of eliminations from silanes, halodisilanes and germanes in the gas, r²SCAN+rVV10 with zero-point terms was off by 0.18 eV on average (8%), and missed our mark on the changes between like reactions (0.28 eV off, or about 100% of their mean size). On those molecules ωB97M-V (7%) and CCSD(T) (5%) met our marks. The highest step of one atom's removal didn't predict the measured activation energies of eight whole etches of Si and SiO₂, and missed our mark. Three of those, all by halogens or their atoms, had a stage for which no path to a stable product was found, and the other five were off by 0.8 eV on average (about 80%). These checks, and any counts of repeated searches, are from calculations in our DFT code, another code. The quickest 26 of 28 steps that were searched afresh in both codes had the same sort of outcome, though in one a search found only a part of the path. Their r²SCAN+rVV10 barriers and other energies differed by a mean 0.018 eV (under 2%), and by at most 0.05 eV but for two reaction energies (0.13 and 0.28 eV), whose searches probably found different products. The other 2 weren't compared. RPBE has no dispersion term, so can put a state that dispersion binds, as it does a large adsorbed molecule, far too high. The methods' agreement is therefore also counted without it. A value “on a cluster” is a hybrid's on the slab, corrected to the named method on a cluster that is cut from it, and so isn't independent of that hybrid's."], "members": [{"member": "(OH)", "r²SCAN+rVV10": -0.96, "CCSD(T) on a cluster": -0.89, "HSE06-D3(BJ)": -0.73, "rev-vdW-DF2": -0.85, "RPBE": -0.65, "ωB97M-V on a cluster": -0.97}, {"member": "F", "r²SCAN+rVV10": -1.01, "CCSD(T) on a cluster": -0.94, "HSE06-D3(BJ)": -0.78, "rev-vdW-DF2": -0.89, "RPBE": -0.66, "ωB97M-V on a cluster": -1.01}, {"member": "H", "r²SCAN+rVV10": -0.65, "CCSD(T) on a cluster": -0.56, "HSE06-D3(BJ)": -0.42, "rev-vdW-DF2": -0.58, "RPBE": -0.34, "ωB97M-V on a cluster": -0.64}], "agreement": {"margin": 0.03, "all methods but CCSD(T) on a cluster and RPBE and ωB97M-V on a cluster": {"on_each_member's_sign": {"agree": 3, "disagree": 0}, "on_each_pair's_order": {"agree": 3, "disagree": 0}}, "all methods": {"on_each_member's_sign": {"agree": 3, "disagree": 0}, "on_each_pair's_order": {"agree": 2, "disagree": 0, "too_close_to_tell": 1}}, "HSE06-D3(BJ) against r²SCAN+rVV10": {"on_each_member's_sign": {"agree": 3, "disagree": 0}, "on_each_pair's_order": {"agree": 3, "disagree": 0}, "mean_difference": 0.23, "mean_absolute_difference_as_percent_of_the_mean_size": 26.3, "mean_absolute_difference_in_changes_between_members_as_percent_of_their_mean_size": 0.0}, "rev-vdW-DF2 against r²SCAN+rVV10": {"on_each_member's_sign": {"agree": 3, "disagree": 0}, "on_each_pair's_order": {"agree": 3, "disagree": 0}, "mean_difference": 0.1, "mean_absolute_difference_as_percent_of_the_mean_size": 11.5, "mean_absolute_difference_in_changes_between_members_as_percent_of_their_mean_size": 13.9}, "CCSD(T) on a cluster against r²SCAN+rVV10": {"on_each_member's_sign": {"agree": 3, "disagree": 0}, "on_each_pair's_order": {"agree": 3, "disagree": 0}, "mean_difference": 0.0767, "mean_absolute_difference_as_percent_of_the_mean_size": 8.8, "mean_absolute_difference_in_changes_between_members_as_percent_of_their_mean_size": 5.6}, "RPBE against r²SCAN+rVV10": {"on_each_member's_sign": {"agree": 3, "disagree": 0}, "on_each_pair's_order": {"agree": 2, "disagree": 0, "too_close_to_tell": 1}, "mean_difference": 0.323, "mean_absolute_difference_as_percent_of_the_mean_size": 37.0, "mean_absolute_difference_in_changes_between_members_as_percent_of_their_mean_size": 11.1}, "ωB97M-V on a cluster against r²SCAN+rVV10": {"on_each_member's_sign": {"agree": 3, "disagree": 0}, "on_each_pair's_order": {"agree": 3, "disagree": 0}, "mean_difference": 0.0, "mean_absolute_difference_as_percent_of_the_mean_size": 0.8, "mean_absolute_difference_in_changes_between_members_as_percent_of_their_mean_size": 5.6}}}]}